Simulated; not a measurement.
{"formula": "ZnAs2", "space_group": "P2_1/c", "property": "point defect", "of": {"defect": "N on As's site", "site": ["As", "4e", 0.067, 0.7442, 0.8924]}, "method": {"name": "HSE06 supercell at one k-point, with the atoms held where r²SCAN left them after a search in PBEsol, and corrected for its size", "program": "VASP 6.6.1, with our DFT code for the band gap and the permittivities, and pydefect 0.10.1 for the correction", "known_error": "This sort of defect wasn't checked systematically, but donors' levels deeper than 0.1 eV were 0.3 eV from measured ones on average, and anion vacancies' 0.5 eV."}, "notes": ["An electron that might trap itself beside it wasn't sought. Only the nearest neighbours are listed, so longer bonds may be left out."], "values": {"host_band_gap_eV": 0.91, "stable_charges": [0], "transition_levels": []}, "structure": {"cell": {"a": 9.274, "b": 7.69, "c": 8.015, "beta": 102.48}, "sites": [["Zn", "4e", 0.0817, 0.2493, 0.3946], ["Zn", "4e", 0.3888, 0.6002, 0.2232], ["As", "4e", 0.067, 0.7442, 0.8924], ["As", "4e", 0.2377, 0.5127, 0.4329], ["As", "4e", 0.2434, 0.5082, 0.9364], ["As", "4e", 0.3852, 0.5759, 0.7194]], "relaxed_in": "r²SCAN", "starting_structure": "a measured one from the Crystallography Open Database"}, "ground_state": {"method": "r²SCAN", "program": "our DFT code", "energy_above_hull_meV_per_atom": 0, "magnetic_order": "none"}, "notes_on_the_results": {"notes": ["Charges from +2 to −2 were calculated, in a supercell of 48 atoms whose images lie 10.9 Å apart. There, at one mean-value k-point, away from Γ, VASP relaxed 17 defect structures with PBEsol, and then, with r²SCAN, the best at each charge that the defect held. A relaxation stops, often at its first step in the second functional, once it is predicted to gain under 4 meV more in the first or 8 meV in the second, and that gain is counted. One that runs out of steps may have up to 50 meV left. The size correction (after Kumagai and Oba) uses a static permittivity of 11.2 to 12.5 by axis, from our DFT code's perturbation theory with r²SCAN. That functional gives this crystal a direct gap of only 0.52 eV, so the permittivity is a rough one, from a coarse k-mesh that avoids the points of high symmetry. Of three sites it is on the one that is lowest at a charge of 0, by 0.59 and 0.77 eV in PBEsol. Its other charges were started only there, and on another site its levels may differ. Of the four sites that As has, only three were calculated.", "VASP then ran HSE06 on two of the defect's structures and on the perfect cell, with the atoms held. Those are the states that were stable in r²SCAN or might become so, and the hybrid hasn't tested any other charge. The valence-band top is the perfect cell's highest level, moved by r²SCAN's step from its k-point to the true top, and the gap of 0.9 eV is HSE06's by our DFT code.", "The defect is neutral at every Fermi level, with no level found in the gap. No positive state was found to be stable in the gap (though the crossing (+1/0) lies only 0.05 eV inside the valence band). No negative state was found to be stable in the gap.", "Counting from the valence-band top, the study from r²SCAN's energies, in the same gap, has no level in the gap.", "At a charge of 0, it has 2 As at 1.98 Å and 2 Zn at 2.07 Å, where As had 2 Zn at 2.41 Å and 2 As at 2.42 Å.", "The remaining notes are on the crystal's structure and ground state.", "At its size, the gap in r²SCAN is typically 20 to 40% too narrow, by our tests, and can be under half the real one."]}, "run_times": {"this_property": ["Our DFT code, r²SCAN single point (24 atoms, 3×3×3 k-mesh): 22 s on 4 vCPUs (AMD EPYC).", "Our DFT code, HSE06 single point with band energies (24 atoms, 30 k-points, bands at 2 k-points): 3.9 min on 32 vCPUs (AMD EPYC).", "Our DFT code, r²SCAN single point with band energies (24 atoms, 36 k-points, bands at 4 k-points): 10 s on 16 vCPUs (AMD EPYC).", "Our DFT code, r²SCAN DFPT permittivity and Born charges with their ground state (24 atoms, 18 k-points): 9.9 min on 16 vCPUs (AMD EPYC).", "Our DFT code, r²SCAN DFPT Γ-point phonons with their ground state (24 atoms, 18 k-points): 60 min on 16 vCPUs (AMD EPYC).", "pydefect, finite-size charge corrections, 17 runs: 1 to 3 s each on 4 vCPUs (AMD EPYC), summing to 36 s.", "Its runs, timed or not, include those on the perfect crystal, and the semilocal search for the defect's structures."]}}